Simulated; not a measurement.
{"formula": "CsRbAg2HfSe4", "space_group": "P2", "property": "Bader charges", "method": {"name": "r²SCAN+rVV10, with Bader's analysis of the density", "program": "our DFT code", "known_error": "In our tests on over 100 crystals, our DFT code's and VASP's mean charges of an element differed by 0.01 e in the median, and by about 0.3 e at most, in perchlorates, where our DFT code's match a calculation with all the electrons."}, "notes": ["A Bader charge is not an oxidation state: in a salt it's usually smaller, and in an alloy it also counts how the atoms share the space.", "Our own script averages the atoms' charges, and gives any maximum of the density on a bond between two like atoms of a non-metal or metalloid to those atoms.", "The values leave out spin–orbit coupling.", "The remaining notes are on the crystal's structure and ground state.", "r²SCAN+rVV10 puts Cu's and Ag's filled d levels too high, so such a compound's gap is typically 0.6 to 1.1 eV too narrow, and can close."], "structure": {"cell": {"a": 6.241, "b": 6.219, "c": 7.614, "beta": 112.81}, "sites": [["Cs", "1a", 0, 0, 0], ["Rb", "1c", 0.5, 0.4647, 0], ["Ag", "1b", 0, 0.7299, 0.5], ["Ag", "1d", 0.5, 0.2285, 0.5], ["Hf", "1d", 0.5, 0.7276, 0.5], ["Se", "2e", 0.1671, 0.4979, 0.286], ["Se", "2e", 0.3717, 0.9576, 0.715]], "relaxed_in": "r²SCAN+rVV10", "starting_structure": "a calculated one from the Open Quantum Materials Database"}, "values": {"mean_charges_e": {"Cs": 0.79, "Rb": 0.83, "Ag": 0.19, "Hf": 1.9, "Se": -0.98}, "mean_basin_volumes_Å3": {"Cs": 36.9, "Rb": 29.5, "Ag": 23.3, "Hf": 14.8, "Se": 36.2}}, "ground_state": {"method": "r²SCAN+rVV10", "program": "our DFT code", "energy_above_hull_meV_per_atom": 2, "magnetic_order": "none"}, "run_times": {"this_property": ["Our DFT code, r²SCAN+rVV10 single point with Bader charges (9 atoms, 150 k-points): 98 s on 4 vCPUs (Intel Xeon)."]}}